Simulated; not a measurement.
{"formula": "Cs(H2SeO3)(HSeO3)", "space_group": "P1", "property": "refractive index and optical absorption", "method": {"name": "r²SCAN by independent particles, moved to HSE06's gap, without excitons, local fields, phonons or spin–orbit coupling", "program": "dft", "known_error": "In our tests on 54 crystals with direct gaps over 1.2 eV, it missed the refractive index measured below the gap by 3% on average, while Abbe numbers were about a quarter too high, and absorption near the edge was often only half the measured."}, "notes": ["Coordinates of k are in the reciprocal axes of the conventional cell.", "The remaining notes are on the crystal's structure and ground state.", "The gap in r²SCAN is typically 20 to 30% too narrow, by our tests."], "values": {"refractive_index_at_long_wavelengths": 1.72, "electronic_permittivity": 2.95, "refractive_index_at_589_nm": 1.74, "refractive_index_at_589_nm_by_polarisation": {"at 14° from c": 1.7, "at 33° from a": 1.76, "at 18° from b": 1.77}, "birefringence_at_long_wavelengths": 0.069, "birefringence_at_589_nm": 0.075, "abbe_number": 43, "onset_of_direct_absorption_at_1_per_μm_eV": 5.77, "onset_above_band_gap_eV": 0.05, "onset_of_direct_absorption_at_10_per_μm_eV": 6.17, "direct_absorption_at_589_nm_per_μm": 0, "efficiency_of_an_ideal_solar_cell_0.5_μm_thick_by_direct_absorption_percent": 0.0}, "structure": {"cell": {"a": 5.893, "b": 6.561, "c": 9.268, "alpha": 92, "beta": 105.68, "gamma": 91.87}, "sites": [["Cs", "1a", 0, 0, 0], ["Cs", "1a", 0.2314, 0.5229, 0.3287], ["H", "1a", 0.3453, 0.0553, 0.4095], ["H", "1a", 0.5707, 0.7785, 0.6685], ["H", "1a", 0.5849, 0.2788, 0.1363], ["H", "1a", 0.6539, 0.7722, 0.2026], ["H", "1a", 0.6355, 0.2954, 0.6484], ["H", "1a", 0.8965, 0.4723, 0.928], ["Se", "1a", 0.3104, 0.031, 0.6976], ["Se", "1a", 0.514, 0.516, 0.9473], ["Se", "1a", 0.728, 0.0353, 0.3848], ["Se", "1a", 0.9425, 0.5282, 0.6464], ["O", "1a", 0.0367, 0.4217, 0.8137], ["O", "1a", 0.2085, 0.1118, 0.5226], ["O", "1a", 0.3949, 0.7798, 0.6563], ["O", "1a", 0.4145, 0.024, 0.321], ["O", "1a", 0.4409, 0.3285, 0.0613], ["O", "1a", 0.4765, 0.7283, 0.0384], ["O", "1a", 0.5743, 0.152, 0.7636], ["O", "1a", 0.6699, 0.385, 0.5686], ["O", "1a", 0.7643, 0.7914, 0.3073], ["O", "1a", 0.7894, 0.1886, 0.2616], ["O", "1a", 0.826, 0.5047, 0.0157], ["O", "1a", 0.8452, 0.7538, 0.686]], "relaxed_in": "r²SCAN", "starting_structure": "a calculated one from the Materials Project"}, "ground_state": {"method": "r²SCAN", "program": "dft", "energy_above_hull_meV_per_atom": 0, "magnetic_order": "none"}, "notes_on_the_results": {"notes": ["Every transition is moved up by 1.04 eV, which makes the least direct gap 5.72 eV, as in HSE06. That is also its band gap.", "The transition across r²SCAN's least direct gap, at the zone-boundary point k = (0.5, 0, 0), is weak: its Kane energy 2|p|²/m is 0.33 eV, as a mean over polarisations. The first transition at that point whose mean Kane energy is 1 eV or more lies 1.83 eV higher.", "Some polarisation reaches 1 per μm at 5.72 eV, and at 6.09 eV all of them do, a spread of 0.36 eV. The first polarisation lies at 26° from a and the last at 41° from c, 79° apart.", "Up to 13 eV, the mean ε₂, smoothed by 0.1 eV, has a peak of 3.7 at 7.4 eV.", "The onsets share the error of HSE06's gap. In our tests on crystals other than halides to which it gave 4 to 6 eV, HSE06 missed 14 measured band gaps by 0.4 eV on average, nearly always too narrow, and 28 edges of absorption by as much, either way."]}, "run_times": {"this_property": ["HSE06 single point with band energies (24 atoms, 18 k-points, bands at 6 k-points): 45 s on 16 vCPUs (Intel Xeon).", "r²SCAN single point with independent-particle optics (24 atoms, 60 k-points, 154 bands, k·p interpolation between the k-points): 61 s on 16 vCPUs (Intel Xeon).", "r²SCAN single point with independent-particle optics (24 atoms, 60 k-points, 1 k-point for the optics, 46 empty bands): 32 s on 16 vCPUs (Intel Xeon).", "Together these used 37 vCPU-minutes."]}}